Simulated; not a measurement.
{"material": "amorphous In₇₄Sn₂₀Si₆ oxide", "family": "amorphous oxide semiconductors", "design": {"base": "In", "second": "Si", "second_percent": 6, "third": "Sn", "third_percent": 20, "fourth": null, "fourth_percent": 0}, "nominal_atomic_percent": {"In": 28.14, "O": 61.98, "Si": 2.28, "Sn": 7.6}, "method": "One cell of this glass, which learned potentials quenched from the melt and DFT then relaxed. One cell's values scatter about the glass's. Springs kept the hot anions from pairing. So fast a quench leaves more disorder than a real glass has, and the composition may really crystallise or unmix. VASP then calculated the cells in r²SCAN+rVV10 at one k-point, without spin. A cell counts as relaxed if no force is over 0.15 eV/Å. A learned potential proposes how the ions follow a strain or a field, and directions in which it slides are pinned. That can leave one cell's modulus a fifth too high. The moduli are Voigt's averages, an upper bound. Neighbours are counted within 1.32 times the cation's usual distance to its three nearest anions, and their means are over the cations. The mean bond length averages each kind of bond's median. The formation energy is from the elements' crystals and molecules, whose runs had their own cutoff and k-meshes, with no correction. The electrons' responses are plain r²SCAN's. ε∞ is from our DFT code, by perturbation theory on a 3×3×3 mesh, with the cells as VASP had relaxed them. The ions' part of κ is VASP's, with Born charges from a finite field at one k-point. The spectrum is VASP's, of independent electrons on a 3×3×3 mesh, with the empty bands raised by HSE06's shift. Tauc's line is fitted where α is 30,000 to 200,000 per cm, and no gap is given where it ends well below the cells' lowest transitions. The index is at 633 nm, from our DFT code's ε∞, with that spectrum's dispersion.", "check_against_measurements": {"summary": "Against measurements on dense films and bulk glasses of oxides and oxynitrides, this method's mean error, and its root-mean-square error in a change, were: density 1% low and 5% (45 cases); Young's modulus 18% low and 21% (29 cases); index 1% high and 3% (34 cases); dielectric constant κ 3% low and 37% (76 cases); Tauc gap 13% low and 23% (31 cases, and 1 with no value). Over amorphous materials of all sorts, they were 1% high and 2% for 50 bond lengths, and 1% high and 13% for 53 coordination numbers. No formation energy or thermal conductivity was compared. Those cases had ε∞ from VASP's finite field at one k-point, so the index and κ with our DFT code's ε∞ haven't been compared with measurements.", "properties": {"density": {"bar": "met", "least_change_taken_as_resolved": "12%"}, "Young's modulus": {"bar": "missed, with an error in a change of 21% (23% among films), against a bar of 11% and 64% for predicting no change", "least_change_taken_as_resolved": "26%"}, "refractive index": {"bar": "missed, with an error in a change of 4.1% among films, against a bar of 3.5% and 19% for predicting no change", "least_change_taken_as_resolved": "7%"}, "dielectric constant κ": {"bar": "missed, with an error in a change of 37% (45% among films), against a bar of 15% and 90% for predicting no change", "least_change_taken_as_resolved": "57%"}, "mean bond length": {"bar": "missed, with an error in a change of 2.7% among films, against a bar of 2% and 22% for predicting no change", "least_change_taken_as_resolved": "4%"}, "mean coordination number": {"bar": "missed, with an error in a change of 13% (15% among films), against a bar of 10% and 69% for predicting no change", "least_change_taken_as_resolved": "17%"}}}, "atoms_in_the_cell": {"In": 28, "O": 62, "Si": 2, "Sn": 8}, "density_g_per_cm3": 6.664, "mean_coordination": 5.526, "mean_bond_length_angstrom": 2.127, "formation_energy_ev_per_atom": -1.835, "static_dielectric_constant": 22.622, "refractive_index": 2.179, "electronic_dielectric_constant": 4.43, "hse06_gap_between_levels_at_gamma_ev": 1.995, "failures": ["It gave no elastic constants. They came out unstable, which this method's noise can cause."], "structure_from_the_learned_potential": {"cubic_cell_side_angstrom": 10.921, "positions_angstrom": {"In": [[9.072, 6.387, 4.16], [7.917, 7.043, 1.057], [7.577, 4.548, 7.405], [3.04, 5.01, 6.817], [3.179, 8.986, 6.67], [6.115, 4.813, 4.141], [3.178, 6.465, 4.095], [4.366, 2.592, 8.707], [0.36, 10.404, 8.59], [5.543, 10.195, 8.5], [0.373, 7.027, 7.028], [7.778, 1.603, 8.551], [0.747, 3.905, 4.665], [9.806, 3.935, 1.786], [2.644, 1.219, 5.849], [0.59, 6.699, 1.582], [6.099, 7.785, 5.421], [4.062, 4.679, 0.634], [7.12, 10.249, 2.956], [8.84, 10.281, 6.314], [10.634, 0.959, 3.337], [0.563, 8.885, 4.15], [8.331, 10.01, 10.7], [3.849, 10.024, 3.356], [5.759, 0.821, 5.536], [10.869, 2.544, 7.556], [4.962, 0.719, 0.556], [5.458, 7.122, 9.139]], "O": [[2.36, 6.967, 6.103], [3.067, 3.465, 10.062], [2.894, 9.581, 1.483], [0.095, 3.296, 9.517], [4.121, 1.173, 4.146], [6.819, 6.369, 7.829], [4.156, 0.057, 6.79], [2.405, 9.793, 4.897], [4.104, 8.583, 9.971], [1.212, 0.93, 7.288], [1.675, 2.02, 4.084], [3.265, 1.61, 1.412], [7.922, 8.349, 6.256], [9.62, 7.225, 2.29], [5.333, 9.906, 1.673], [10.312, 10.104, 10.45], [5.844, 6.876, 0.363], [6.932, 0.472, 10.127], [8.733, 0.585, 2.093], [9.494, 5.872, 7.656], [0.069, 2.234, 1.568], [3.491, 2.982, 6.884], [5.802, 3.924, 10.651], [0.89, 4.305, 6.681], [0.942, 6.186, 8.859], [2.782, 4.444, 4.463], [7.952, 4.965, 1.127], [8.054, 2.574, 0.453], [8.791, 2.876, 7.055], [8.277, 4.26, 9.515], [5.068, 8.434, 7.289], [6.288, 2.984, 8.085], [7.802, 0.638, 4.735], [10.346, 10.427, 4.911], [5.758, 9.747, 4.495], [9.565, 0.617, 8.012], [4.872, 5.999, 5.419], [9.003, 6.937, 10.054], [7.797, 9.034, 1.461], [10.501, 7.386, 5.203], [6.944, 0.169, 7.205], [0.402, 10.159, 2.46], [1.618, 7.394, 3.152], [10.186, 2.382, 4.828], [10.897, 5.106, 0.471], [7.13, 8.803, 9.246], [2.259, 3.966, 1.671], [3.693, 6.059, 8.63], [10.542, 4.994, 3.384], [4.389, 7.818, 3.099], [3.095, 6.536, 0.553], [1.823, 8.803, 8.235], [8.056, 4.762, 5.25], [1.059, 8.112, 0.037], [8.194, 3.03, 2.965], [4.385, 0.69, 9.521], [1.516, 0.65, 10.337], [7.045, 6.734, 3.707], [6.26, 2.887, 5.162], [10.057, 8.784, 7.723], [6.255, 1.371, 2.114], [4.835, 4.152, 2.616]], "Si": [[7.382, 4.007, 10.86], [7.759, 1.866, 1.897]], "Sn": [[2.396, 7.342, 9.636], [10.18, 5.24, 9.538], [1.11, 10.04, 0.656], [3.315, 2.82, 3.065], [4.376, 8.139, 1.092], [8.252, 2.671, 5.027], [1.586, 2.563, 0.202], [8.426, 7.633, 8.164]]}}, "structure_relaxed_by_dft": {"cubic_cell_side_angstrom": 10.911, "positions_angstrom": {"In": [[9.075, 6.384, 4.168], [7.892, 7.031, 1.129], [7.525, 4.525, 7.392], [3.054, 5.003, 6.816], [3.174, 8.974, 6.658], [6.124, 4.805, 4.103], [3.191, 6.448, 4.078], [4.316, 2.539, 8.668], [0.358, 10.402, 8.586], [5.516, 10.169, 8.493], [0.383, 6.974, 7.014], [7.764, 1.594, 8.57], [0.762, 3.905, 4.665], [9.811, 3.937, 1.798], [2.622, 1.19, 5.822], [0.614, 6.695, 1.577], [6.092, 7.783, 5.384], [4.049, 4.683, 0.609], [7.11, 10.241, 2.961], [8.828, 10.263, 6.314], [10.63, 0.964, 3.348], [0.562, 8.875, 4.137], [8.317, 9.965, 10.674], [3.835, 10.037, 3.341], [5.75, 0.83, 5.553], [10.848, 2.556, 7.543], [4.972, 0.725, 0.55], [5.457, 7.112, 9.126]], "O": [[2.376, 6.957, 6.093], [3.055, 3.457, 10.033], [2.901, 9.576, 1.466], [0.091, 3.299, 9.507], [4.123, 1.18, 4.143], [6.809, 6.355, 7.82], [4.143, 0.072, 6.807], [2.399, 9.806, 4.897], [4.108, 8.582, 9.953], [1.211, 0.947, 7.286], [1.667, 2.013, 4.059], [3.271, 1.602, 1.413], [7.92, 8.319, 6.22], [9.641, 7.237, 2.304], [5.343, 9.897, 1.663], [10.297, 10.139, 10.456], [5.835, 6.862, 0.372], [6.911, 0.457, 10.142], [8.738, 0.592, 2.125], [9.48, 5.855, 7.642], [0.059, 2.223, 1.554], [3.464, 2.971, 6.851], [5.791, 3.905, 10.656], [0.888, 4.346, 6.681], [0.939, 6.179, 8.869], [2.8, 4.43, 4.452], [7.955, 4.953, 1.131], [8.043, 2.559, 0.451], [8.766, 2.872, 7.054], [8.26, 4.24, 9.5], [5.063, 8.414, 7.262], [6.25, 2.955, 8.085], [7.795, 0.646, 4.745], [10.338, 10.414, 4.915], [5.738, 9.751, 4.503], [9.553, 0.621, 8.013], [4.894, 5.987, 5.395], [8.973, 6.924, 10.056], [7.808, 9.029, 1.477], [10.508, 7.377, 5.2], [6.936, 0.157, 7.217], [0.44, 10.169, 2.468], [1.636, 7.389, 3.151], [10.186, 2.391, 4.846], [10.892, 5.101, 0.472], [7.115, 8.787, 9.224], [2.252, 3.968, 1.66], [3.688, 6.05, 8.63], [10.543, 4.994, 3.392], [4.393, 7.82, 3.102], [3.08, 6.54, 0.562], [1.824, 8.804, 8.227], [8.046, 4.771, 5.24], [1.05, 8.123, 0.03], [8.186, 3.037, 2.972], [4.354, 0.662, 9.516], [1.522, 0.664, 10.314], [7.056, 6.728, 3.631], [6.247, 2.896, 5.168], [10.049, 8.771, 7.721], [6.254, 1.367, 2.125], [4.836, 4.156, 2.591]], "Si": [[7.374, 3.997, 10.854], [7.759, 1.863, 1.903]], "Sn": [[2.389, 7.345, 9.628], [10.156, 5.241, 9.534], [1.115, 10.049, 0.653], [3.32, 2.821, 3.052], [4.381, 8.137, 1.091], [8.247, 2.673, 5.032], [1.566, 2.574, 0.187], [8.421, 7.614, 8.147]]}}, "run_times": ["r²SCAN response to a field in our DFT code, 4 runs (100 atoms): 27 to 36 s each on one H100."]}